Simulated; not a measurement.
{"formula": "CrBO3", "space_group": "R-3c", "property": "phonon spectrum", "method": {"name": "harmonic phonons by finite displacements in r²SCAN+U", "program": "The DFT code for the forces and phonopy 4.13 for the interpolation, with our own scripts for the force constants and sums", "known_error": "In our tests of r²SCAN on magnetic insulators, mostly with a U, the highest optical frequency at Γ, without any longitudinal shift, was typically 1% from the measured one and at worst 35% (17 crystals), and the entropy, which lacks the spins' part, up to 22% too low (4)."}, "notes": ["The force constants are from frozen waves at 8 distinct wavevectors, on a superlattice that is at least 14 Å across.", "The LO–TO splitting is from Born charges and ε∞ found by perturbation theory with PBEsol+U, on the crystal as relaxed in PBEsol+U, with a U of 2.8 eV on Cr, so the longitudinal modes and the highest frequency are less sure than the rest.", "The optical frequencies at Γ are without the shift of the longitudinal modes.", "The sums over the modes are given whether or not the crystal survives to each temperature, and leave out anharmonicity, thermal expansion and the spins' part.", "An instability between the calculated wavevectors could be missed, as could a weak one to a uniform strain.", "The Debye temperature is that of a Debye spectrum with the same mean frequency, and can lie far from the usual one, which rests on the sound waves.", "The dispersion's lines are in the reciprocal axes of the conventional cell, and run from Γ up to the wave that doubles the primitive cell. A point with * is interpolated, which is least sure for the lowest branches, and can make a real mode imaginary. At ζ = 0 the longitudinal modes have their shift for that direction.", "Wavevectors q are in the reciprocal axes of the conventional cell.", "The remaining notes are on the crystal's structure and ground state.", "In our tests on oxides, the gap in r²SCAN with a U missed measured ones by 0.5 eV on average, and was about as often too wide as too narrow.", "r²SCAN+U can choose the wrong magnetic order, or give one to a crystal that really has none."], "caution": "The crystal's structure or ground state is in some doubt; see the notes after the results.", "structure": {"cell": {"a": 4.585, "c": 14.305}, "sites": [["Cr", "6b", 0, 0, 0], ["B", "6a", 0, 0, 0.25], ["O", "18e", 0.3, 0, 0.25]], "relaxed_in": "r²SCAN+U (U = 1 eV on Cr)", "starting_structure": "a measured one from the Crystallography Open Database"}, "values": {"has_imaginary_modes": false, "highest_frequency_cm-1": 1367, "optical_frequencies_at_gamma_cm-1": [274, 274, 304, 304, 313, 329, 329, 381, 384, 449, 454, 454, 468, 468, 512, 673, 673, 676, 676, 702, 740, 935, 955, 1231, 1231, 1263, 1263], "highest_longitudinal_frequency_at_gamma_cm-1": 1360, "frequencies_at_zone_boundary_cm-1": {"q = (0, 0, 3/2)": [179, 179, 179, 179, 257, 257, 335, 335, 335, 335, 373, 373, 459, 459, 459, 459, 500, 500, 675, 675, 675, 675, 779, 779, 945, 945, 1246, 1246, 1246, 1246], "q = (1/2, 0, 1/2)": [198, 198, 236, 236, 286, 286, 299, 299, 340, 340, 369, 369, 433, 433, 458, 458, 476, 476, 660, 660, 695, 695, 719, 719, 951, 951, 1260, 1260, 1314, 1314], "q = (0, 1/2, 1)": [199, 200, 225, 245, 247, 289, 295, 323, 335, 346, 389, 409, 415, 435, 442, 459, 465, 470, 658, 659, 691, 693, 718, 729, 948, 958, 1257, 1262, 1268, 1356]}, "dispersion_cm-1": {"(ζ, 0, 0)": {"ζ = 0": [0, 0, 0, 274, 276, 304, 304, 313, 329, 329, 381, 384, 449, 454, 454, 468, 512, 530, 673, 673, 676, 695, 702, 740, 935, 955, 1231, 1263, 1263, 1360], "ζ = 3/4": [143, 150, 217, 257, 272, 279, 309, 314, 336, 341, 358, 395, 428, 458, 458, 471, 479, 486, 663, 668, 682, 685, 741, 745, 945, 952, 1252, 1253, 1284, 1292], "ζ = 3/2": [199, 200, 225, 245, 247, 289, 295, 323, 335, 346, 389, 409, 415, 435, 442, 459, 465, 470, 658, 659, 691, 693, 718, 729, 948, 958, 1257, 1262, 1268, 1356]}, "(ζ, ζ, 0)": {"ζ = 0": [0, 0, 0, 274, 276, 304, 304, 313, 329, 329, 381, 384, 449, 454, 454, 468, 512, 530, 673, 673, 676, 695, 702, 740, 935, 955, 1231, 1263, 1263, 1360], "ζ = 1/3*": [200, 221, 224, 227, 267, 290, 298, 310, 347, 353, 368, 376, 428, 439, 441, 462, 464, 468, 663, 667, 683, 689, 720, 721, 951, 953, 1257, 1259, 1317, 1321], "ζ = 1/2": [199, 200, 225, 245, 247, 289, 295, 323, 335, 346, 389, 409, 415, 435, 442, 459, 465, 470, 658, 659, 691, 693, 718, 729, 948, 958, 1257, 1262, 1268, 1356]}, "(0, 0, ζ)": {"ζ = 0": [0, 0, 0, 274, 274, 304, 304, 329, 329, 347, 381, 384, 454, 454, 468, 468, 493, 512, 673, 673, 676, 676, 740, 793, 935, 955, 1231, 1231, 1263, 1263], "ζ = 3/4*": [93, 93, 140, 253, 253, 299, 299, 342, 348, 348, 356, 385, 453, 453, 466, 466, 492, 510, 673, 673, 677, 677, 753, 792, 937, 952, 1235, 1235, 1259, 1259], "ζ = 3/2": [179, 179, 179, 179, 257, 257, 335, 335, 335, 335, 373, 373, 459, 459, 459, 459, 500, 500, 675, 675, 675, 675, 779, 779, 945, 945, 1246, 1246, 1246, 1246]}}, "density_of_states": {"bin_width_cm-1": 100, "percent_of_modes": [0, 5, 17, 18, 19, 1, 13, 7, 0, 7, 0, 0, 10, 4]}, "mean_frequency_cm-1": 578, "mean_frequency_by_element_cm-1": {"Cr": 319, "B": 898, "O": 558}, "debye_temperature_of_the_mean_frequency_K": 1109, "widest_gap_cm-1": 273, "branch_groups": [{"branches": 12, "range_cm-1": [0, 409], "kinetic_energy_percent": {"O": 55, "Cr": 39}}, {"branches": 6, "range_cm-1": [415, 530], "kinetic_energy_percent": {"O": 67, "Cr": 20, "B": 14}}, {"branches": 4, "range_cm-1": [655, 695], "kinetic_energy_percent": {"O": 90}}, {"branches": 2, "range_cm-1": [702, 793], "kinetic_energy_percent": {"B": 58, "O": 41}}, {"branches": 2, "range_cm-1": [935, 958], "kinetic_energy_percent": {"O": 99}}, {"branches": 4, "range_cm-1": [1231, 1367], "kinetic_energy_percent": {"B": 73, "O": 27}}], "zero_point_energy_meV_per_atom": 107.5, "vibrational_free_energy_meV_per_atom": {"50 K": 107, "100 K": 107, "200 K": 104, "298 K": 95, "600 K": 40, "1000 K": -82}, "vibrational_entropy_J_per_K_mol_atoms": {"50 K": 0.2, "100 K": 1.3, "200 K": 5.9, "298 K": 10.9, "600 K": 23.5, "1000 K": 34.8}, "isochoric_heat_capacity_J_per_K_mol_atoms": {"50 K": 0.5, "100 K": 3.5, "200 K": 10.2, "298 K": 14.6, "600 K": 20.8, "1000 K": 23.2}, "isochoric_specific_heat_at_298_K_J_per_g_K": 0.659, "mean_on_site_force_constant_N_per_m": {"Cr": 363, "B": 614, "O": 370}, "rms_displacement_along_one_axis_at_298_K_Å": {"Cr": 0.051, "B": 0.061, "O": 0.064}, "rms_displacement_along_one_axis_at_0_K_Å": {"Cr": 0.035, "B": 0.049, "O": 0.05}, "rms_displacement_by_axis_at_298_K_Å": {"Cr": {"c": 0.054, "perpendicular to c": 0.05}, "B": {"c": 0.068, "perpendicular to c": 0.057}, "O": {"c": 0.073, "perpendicular to c": 0.059}}}, "ground_state": {"method": "r²SCAN+U", "program": "dft", "energy_above_hull_meV_per_atom": 0, "magnetic_order": "ferromagnetic", "kind_of_order_is_decided_in_this_method": false}, "notes_on_the_results": {"notes": ["The zone's boundary is listed only where a wave doubles the cell. The softest mode there has 45% of its kinetic energy on O and 45% on Cr, and moves the atoms mostly perpendicular to c.", "The forces are those of its calculated ferromagnetic order at 0 K.", "The remaining notes are on the crystal's structure and ground state.", "The magnetic order is undecided, since the lowest states are too close to rank with confidence.", "The gap depends on the order: in r²SCAN+U and on the same k-points, another state, with opposed spins and no net moment, has a gap that is 0.26 eV wider."]}, "run_times": {"this_property": ["r²SCAN+U single point (10 atoms, 256 k-points, spin-polarised): 10 s on 4 vCPUs (AMD EPYC).", "r²SCAN+U single point, 62 runs (spin-polarised): from 12 s (10 atoms, 256 k-points) to 1.7 min (40 atoms, 64 k-points) on 16 vCPUs, summing to 47 min.", "PBEsol+U single point, 2 runs (10 atoms, spin-polarised): 5 s (100 k-points) and 7 s (448 k-points) on 4 vCPUs (AMD EPYC).", "PBEsol+U relaxation (10 atoms, 100 k-points, spin-polarised, 6 steps): 10 s on 4 vCPUs (AMD EPYC).", "PBEsol+U single point with band energies, 3 runs (10 atoms, 448 k-points, spin-polarised): from 10 s (bands at 19 k-points) to 12 s (bands at 91 k-points) on 4 vCPUs (AMD EPYC), summing to 33 s.", "PBEsol+U DFPT permittivity and Born charges with their ground state (10 atoms, 196 k-points, 256-point k-mesh for the field's response in a reduced basis, 1,008-point k-mesh for the sum of the electric susceptibility, spin-polarised): 1.7 min on 16 vCPUs (AMD EPYC).", "phonopy, phonon spectrum and thermal properties from given force constants (10 atoms): 4 s on 4 vCPUs (Intel Xeon).", "phonopy, phonon density of states from given force constants (10 atoms): 3 s on 4 vCPUs (Intel Xeon).", "phonopy, phonon dispersion from given force constants (10 atoms): 2 s on 4 vCPUs (Intel Xeon).", "Together these used 13 vCPU-hours."]}}